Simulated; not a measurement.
{"material": "amorphous As₂₀In₁₈Se₆₂", "nominal_atomic_percent": {"As": 20.0, "In": 18.0, "Se": 62.0}, "how_its_cells_were_made": "A learned potential (a NEP) cooled 6 melts of about 100 atoms (starting temperature 1200 K) at 0.7 to 2.1 K/ps, under 0.3 GPa, and another, PET-MAD, annealed them. VASP, in r²SCAN+rVV10 without spin, then relaxed each glass's atoms and volume at 0 K. The melts were cooled under a load, which was chosen to bring six trial glasses near their measured densities. So fast a quench leaves more disorder than a real glass has, and the composition may really crystallise or unmix.", "cell": "Number 3 of 6. One cell's values scatter about the glass's.", "atoms_in_the_cell": {"As": 20, "In": 18, "Se": 62}, "structure": {"method": "A learned potential's quench, last relaxed in r²SCAN+rVV10 by our DFT code.", "cubic_cell_side_angstrom": 14.218, "positions_angstrom": {"As": [[7.4, 5.04, 4.66], [8.89, 0.36, 9.29], [11.54, 9.91, 7.42], [10.38, 0.59, 7.34], [14.02, 12.25, 4.94], [3.34, 10.15, 1.01], [6.96, 11.52, 8.07], [8.64, 12.8, 1.98], [1.44, 6.14, 8.12], [3.61, 11.0, 9.87], [3.31, 2.22, 13.06], [7.94, 7.91, 13.49], [10.52, 1.4, 1.4], [0.21, 8.94, 1.37], [6.18, 8.29, 1.61], [0.68, 10.14, 11.92], [1.95, 7.99, 4.83], [11.41, 7.16, 4.71], [0.18, 11.65, 8.88], [12.49, 7.08, 9.51]], "In": [[3.12, 6.26, 1.64], [9.94, 2.95, 4.79], [9.41, 13.98, 12.92], [4.48, 5.58, 6.26], [0.18, 2.68, 0.48], [13.57, 1.27, 4.29], [6.39, 1.96, 11.22], [2.57, 0.61, 2.38], [2.86, 13.23, 6.57], [8.68, 8.38, 9.57], [3.94, 3.88, 9.63], [7.06, 3.15, 7.71], [0.69, 4.8, 11.45], [9.69, 10.43, 4.23], [10.94, 6.52, 12.59], [10.88, 8.76, 1.34], [5.92, 0.3, 0.42], [5.63, 13.24, 4.12]], "Se": [[6.85, 9.15, 7.84], [6.98, 7.59, 11.36], [8.39, 1.23, 6.13], [5.72, 3.42, 5.07], [2.03, 8.08, 0.02], [5.2, 11.73, 6.33], [1.81, 11.11, 5.48], [3.44, 7.99, 6.69], [1.83, 4.58, 13.95], [7.36, 0.55, 2.79], [1.03, 9.51, 9.17], [8.71, 4.23, 2.87], [11.64, 14.05, 0.11], [8.94, 4.93, 6.46], [4.99, 3.99, 12.15], [2.4, 4.08, 7.3], [10.76, 9.93, 9.7], [12.34, 3.37, 5.85], [13.34, 7.11, 11.83], [7.89, 1.82, 13.45], [5.59, 6.04, 0.98], [14.1, 7.66, 6.12], [12.88, 9.04, 4.54], [1.49, 0.55, 14.01], [9.42, 7.9, 3.44], [11.85, 3.55, 1.05], [12.85, 7.09, 1.1], [9.02, 5.89, 14.16], [11.46, 11.01, 2.43], [3.76, 0.82, 4.93], [2.56, 6.35, 10.28], [13.25, 2.75, 12.03], [10.5, 7.77, 6.9], [0.04, 14.17, 6.43], [9.96, 11.49, 6.51], [1.95, 2.36, 10.88], [4.3, 12.78, 1.85], [6.27, 7.05, 4.76], [2.37, 13.06, 9.17], [10.32, 6.07, 10.02], [11.06, 0.71, 3.63], [4.22, 9.02, 2.96], [4.55, 0.21, 12.28], [5.89, 5.41, 8.54], [0.29, 13.3, 2.81], [13.61, 4.96, 8.9], [5.27, 9.6, 13.97], [8.68, 2.72, 9.91], [11.22, 3.54, 12.95], [2.22, 5.72, 3.99], [9.99, 9.16, 13.09], [13.62, 12.01, 11.15], [11.42, 2.7, 7.94], [13.89, 10.77, 14.14], [0.91, 2.85, 3.03], [7.37, 11.16, 3.19], [5.2, 1.59, 8.81], [7.71, 12.29, 14.01], [10.62, 13.78, 10.69], [5.79, 12.05, 10.16], [2.87, 11.29, 12.14], [4.37, 2.41, 1.18]]}}, "density": {"method": "The volume that VASP's r²SCAN+rVV10 gave after the learned potential's quench.", "known_error": "It was about 4% under the measured density in 32 chalcogenide glasses and films.", "g_per_cm3": 4.89}, "thermal_conductivity": {"method": "Calculated by the harmonic theory of Allen and Feldman, in r²SCAN+rVV10 without spin, by our plane-wave PAW DFT code. That relaxed the cell's atoms again at its volume, to 0.003 eV/Å, and found its force constants by perturbation theory, at 300 eV and Γ. They were interpolated to 4×4×4 wavevectors. The long-ranged forces of the Born charges are left out in this cell, where the filled and empty levels at that k-point, which may be a defect's, lie within 0.5 eV, and the levels there are smeared by 0.05 eV. A mode's diffusivity sums its couplings to the others by the heat flux, and we gave that sum's delta function a Gaussian's standard deviation of 0.4 meV, which is four spacings of the lower half of the modes. The modes have Bose–Einstein statistics, and the structure is frozen at every temperature. Anharmonicity, the long free paths of sound waves, any electrons' heat and a film's interfaces are left out.", "known_error": "It usually reads low, and it failed its check on changes. For about 35 chalcogenide glasses and films at room temperature, it gave a median of about 0.75 of the measured value, and 0.6 to 1.15 for eight in ten. Most bulk selenides read about 0.7, as did Ge₂Sb₂Te₅, the best-measured film, while one laboratory's films and two Te-rich glasses mostly read high. It followed the changes among bulk Ge–Ga–Se glasses, but among like tellurides it did worse than assuming none. Other temperatures are unchecked, and many such glasses soften or crystallise below 600 K.", "cautions": ["Some of these results are doubtful; see the notes after them."], "at_300_k_w_per_m_k": 0.169, "along_x_y_and_z_at_300_k_w_per_m_k": [0.187, 0.118, 0.201], "by_temperature_w_per_m_k": {"100 K": 0.152, "150 K": 0.162, "200 K": 0.166, "250 K": 0.168, "300 K": 0.169, "400 K": 0.17, "500 K": 0.17, "600 K": 0.171}, "notes_on_the_results": {"cautions": ["In this cell, some interpolated modes away from Γ are imaginary, and are left out."]}}, "notes_on_the_results": {"remarks": ["3 of the 6 melts showed Bragg peaks at first, and ended amorphous only when cooled again, faster."]}, "run_times": ["r²SCAN+rVV10 relaxation, perturbation theory and Allen–Feldman sums in our DFT code (100 atoms): 1,018 s on 16 vCPUs (AMD EPYC)."]}